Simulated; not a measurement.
{"series": "Core levels of the products of the adsorption of the compounds MCl5 on bare Si(100), with buckled dimers (p(2×2))", "what_changes": "the central atom M", "about": "These values are gathered from the members' own records, and the series may have further members that aren't given here. A pair of members is compared in the methods that have both. The methods disagree on it if two put it in opposite orders, each by more than any stated margin, and it's otherwise too close to tell if one is within that margin. Signs are counted likewise. A percentage is null where the mean size is within the margin. Agreement between methods doesn't show that they're right.", "quantities": [{"quantity": "shift of the named atom's line from the free molecule's, in eV", "methods_and_checks": ["Plane-wave PAW DFT in VASP 6.6.1, as the difference of total energies with and without a core hole, corrected on a surface for the hole's periodic images. Each functional takes the same structure, which r²SCAN+rVV10 in our DFT code relaxed, mostly from a learned potential's proposal. Each element's binding energies are tied to one measured line, so the functionals' agreement on their size shows little, and it's their changes between members that test them. The runs have a frozen core, and on our test molecules r²SCAN's 2p shifts of Al, Si, P and S were on average 6 to 7% larger than all-electron PySCF's, by up to 0.6 eV, and some metals' were off by as large a share or more. A small shift whose initial- and final-state parts nearly cancel can be off by a larger one. A member with unlike atoms of an element gives the sort that its note names. Unless the quantity names an element, that atom can be of another element from one member to the next, as the one that binds comes first. Outside metals each face has its own zero, its vacuum level, so a change of binding energy between faces includes that of their potentials, and spectra wouldn't show it as it stands. Members can differ in their site and coverage, and their own records have the known errors."], "members": [{"member": "NbCl5", "note": "3d5/2 of Nb in Cl2Nb, bonded to 2 Cl, and to 3 Si of the surface; counted from free NbCl5's Nb bonded to 5 Cl; its own record has a doubt; its sort is unchecked against measurements. Its energy was slow to settle, probably as electrons drifted into a level that the hole pulls down, so every functional's value may include some or all of that transfer.", "r²SCAN": -5.09, "HSE06": -5.29, "PBEsol": -4.91}, {"member": "TaCl5", "note": "4f7/2 of Ta in Cl4Ta, bonded to 4 Cl, and to Si of the surface; counted from free TaCl5's Ta bonded to 5 Cl; its own record has a doubt; its sort is unchecked against measurements. Its energy was slow to settle, probably as electrons drifted into a level that the hole pulls down, so every functional's value may include some or all of that transfer.", "r²SCAN": -3.66, "HSE06": -3.62, "PBEsol": -3.59}], "agreement": {"margin": 0.1, "all methods": {"on_each_member's_sign": {"agree": 2, "disagree": 0}, "on_each_pair's_order": {"agree": 1, "disagree": 0}}, "HSE06 against r²SCAN": {"on_each_member's_sign": {"agree": 2, "disagree": 0}, "on_each_pair's_order": {"agree": 1, "disagree": 0}, "mean_difference": -0.08, "mean_absolute_difference_as_percent_of_the_mean_size": 2.7, "mean_absolute_difference_in_changes_between_members_as_percent_of_their_mean_size": 16.8}, "PBEsol against r²SCAN": {"on_each_member's_sign": {"agree": 2, "disagree": 0}, "on_each_pair's_order": {"agree": 1, "disagree": 0}, "mean_difference": 0.125, "mean_absolute_difference_as_percent_of_the_mean_size": 2.9, "mean_absolute_difference_in_changes_between_members_as_percent_of_their_mean_size": 7.7}}}, {"quantity": "Cl 2p3/2 binding energy from the clean face's vacuum level, in eV", "methods_and_checks": ["Plane-wave PAW DFT in VASP 6.6.1, as the difference of total energies with and without a core hole, corrected on a surface for the hole's periodic images. Each functional takes the same structure, which r²SCAN+rVV10 in our DFT code relaxed, mostly from a learned potential's proposal. Each element's binding energies are tied to one measured line, so the functionals' agreement on their size shows little, and it's their changes between members that test them. The runs have a frozen core, and on our test molecules r²SCAN's 2p shifts of Al, Si, P and S were on average 6 to 7% larger than all-electron PySCF's, by up to 0.6 eV, and some metals' were off by as large a share or more. A small shift whose initial- and final-state parts nearly cancel can be off by a larger one. A member with unlike atoms of an element gives the sort that its note names. Unless the quantity names an element, that atom can be of another element from one member to the next, as the one that binds comes first. Outside metals each face has its own zero, its vacuum level, so a change of binding energy between faces includes that of their potentials, and spectra wouldn't show it as it stands. Members can differ in their site and coverage, and their own records have the known errors."], "members": [{"member": "NbCl5", "note": "2p3/2 of Cl, bonded to Si of the surface; its sort is unchecked against measurements", "r²SCAN": 203.91, "HSE06": 203.84, "PBEsol": 203.85}, {"member": "MoCl5", "note": "2p3/2 of Cl in Cl3Mo, bonded to Mo, and to Si of the surface; its sort is unchecked against measurements", "r²SCAN": 204.57, "HSE06": 204.52, "PBEsol": 204.51}, {"member": "TaCl5", "note": "2p3/2 of Cl, bonded to Si of the surface; its sort is unchecked against measurements", "r²SCAN": 203.98, "HSE06": 203.94, "PBEsol": 203.91}, {"member": "WCl5", "note": "2p3/2 of Cl in Cl3W, bonded to W, and to Si of the surface; its sort is unchecked against measurements", "r²SCAN": 204.85, "HSE06": 204.86, "PBEsol": 204.72}], "agreement": {"margin": 0.1, "all methods": {"on_each_member's_sign": {"agree": 4, "disagree": 0}, "on_each_pair's_order": {"agree": 5, "disagree": 0, "too_close_to_tell": 1}}, "HSE06 against r²SCAN": {"on_each_member's_sign": {"agree": 4, "disagree": 0}, "on_each_pair's_order": {"agree": 5, "disagree": 0, "too_close_to_tell": 1}, "mean_difference": -0.0375, "mean_absolute_difference_as_percent_of_the_mean_size": 0.0, "mean_absolute_difference_in_changes_between_members_as_percent_of_their_mean_size": 7.3}, "PBEsol against r²SCAN": {"on_each_member's_sign": {"agree": 4, "disagree": 0}, "on_each_pair's_order": {"agree": 5, "disagree": 0, "too_close_to_tell": 1}, "mean_difference": -0.08, "mean_absolute_difference_as_percent_of_the_mean_size": 0.0, "mean_absolute_difference_in_changes_between_members_as_percent_of_their_mean_size": 6.5}}}, {"quantity": "shift from the substrate's own line, of a surface atom that the species has changed, in eV", "methods_and_checks": ["Plane-wave PAW DFT in VASP 6.6.1, as the difference of total energies with and without a core hole, corrected on a surface for the hole's periodic images. Each functional takes the same structure, which r²SCAN+rVV10 in our DFT code relaxed, mostly from a learned potential's proposal. Each element's binding energies are tied to one measured line, so the functionals' agreement on their size shows little, and it's their changes between members that test them. The runs have a frozen core, and on our test molecules r²SCAN's 2p shifts of Al, Si, P and S were on average 6 to 7% larger than all-electron PySCF's, by up to 0.6 eV, and some metals' were off by as large a share or more. A small shift whose initial- and final-state parts nearly cancel can be off by a larger one. A member with unlike atoms of an element gives the sort that its note names. Unless the quantity names an element, that atom can be of another element from one member to the next, as the one that binds comes first. Outside metals each face has its own zero, its vacuum level, so a change of binding energy between faces includes that of their potentials, and spectra wouldn't show it as it stands. Members can differ in their site and coverage, and their own records have the known errors."], "members": [{"member": "NbCl5", "note": "2p3/2 of surface Si bonded to 3 Si, and to Cl of the species; its sort is unchecked against measurements", "r²SCAN": 0.8, "HSE06": 0.82, "PBEsol": 0.72}, {"member": "MoCl5", "note": "2p3/2 of surface Si bonded to 3 Si, and to Cl of the species; its sort is unchecked against measurements", "r²SCAN": 0.87, "HSE06": 0.9, "PBEsol": 0.77}, {"member": "TaCl5", "note": "2p3/2 of surface Si bonded to 3 Si, and to Cl of the species; its sort is unchecked against measurements", "r²SCAN": 0.87, "HSE06": 0.9, "PBEsol": 0.77}, {"member": "WCl5", "note": "2p3/2 of surface Si bonded to 3 Si, and to Cl of the species; its sort is unchecked against measurements", "r²SCAN": 0.89, "HSE06": 0.92, "PBEsol": 0.8}], "agreement": {"margin": 0.1, "all methods": {"on_each_member's_sign": {"agree": 4, "disagree": 0}, "on_each_pair's_order": {"agree": 0, "disagree": 0, "too_close_to_tell": 6}}, "HSE06 against r²SCAN": {"on_each_member's_sign": {"agree": 4, "disagree": 0}, "on_each_pair's_order": {"agree": 0, "disagree": 0, "too_close_to_tell": 6}, "mean_difference": 0.0275, "mean_absolute_difference_as_percent_of_the_mean_size": 3.2, "mean_absolute_difference_in_changes_between_members_as_percent_of_their_mean_size": null}, "PBEsol against r²SCAN": {"on_each_member's_sign": {"agree": 4, "disagree": 0}, "on_each_pair's_order": {"agree": 0, "disagree": 0, "too_close_to_tell": 6}, "mean_difference": -0.0925, "mean_absolute_difference_as_percent_of_the_mean_size": 10.8, "mean_absolute_difference_in_changes_between_members_as_percent_of_their_mean_size": null}}}]}